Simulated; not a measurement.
{"formula": "Cu2MnS3", "space_group": "Cmc2_1", "property": "magnetocrystalline anisotropy and orbital moments", "method": {"name": "r²SCAN with spin–orbit coupling, in the projected form, by second variation, summed by tetrahedra, without the spins' canting", "program": "dft", "known_error": "On 20 ferromagnetic metals in our tests, given their measured structures and orders, it had the measured easy direction for 16 and the anisotropy constant within a factor of two for 10, but another order can reverse its sign. r²SCAN has no unique form for spins that can tilt. On 60 random magnets with small cells, in the DFT code but with smearing, older PAW data and coarser k-meshes, the spin–orbit part in its multicollinear form, which we trust less, differed from the projected form's by a median of 21%, and had the other sign for 6."}, "notes": ["The anisotropy field is 2K/M, the magnetic hardness is √(K/μ₀M²), and the bound on the energy product is for a coercivity as large as that field.", "The anisotropy is for 0 K, and includes the dipolar energy. We haven't tested the orbital moments against measurements.", "An element's sites are numbered as they come in the structure.", "The remaining notes are on the crystal's structure and ground state.", "Without a U, r²SCAN can turn an insulating sulfide or selenide with moments into a metal, as r²SCAN did GaV₄S₈ in our tests, though most such metals had no gap in HSE06 either.", "r²SCAN can give a metal moments that are too large, or that the real one lacks, and can choose the wrong order."], "caution": "The crystal's structure or ground state is in some doubt; see the notes after the results.", "structure": {"cell": {"a": 10.946, "b": 6.369, "c": 6.275}, "sites": [["Cu", "8b", 0.1687, 0.1643, 0], ["Mn", "4a", 0, 0.3304, 0.4903], ["S", "4a", 0, 0.3273, 0.8629], ["S", "8b", 0.1686, 0.164, 0.36]], "relaxed_in": "r²SCAN", "starting_structure": "a calculated one from the Alexandria database"}, "values": {"anisotropy_constant_MJ_per_m3": 0.12, "anisotropy_energy_meV_per_magnetic_atom": 0.08, "easy_axis": "c", "hard_axis": "a", "direction_is_clear_of_the_k_point_error": true, "anisotropy_field_T": 0.91, "magnetic_hardness_parameter": 1.19, "bound_on_the_energy_product_kJ_per_m3": 21, "spin_magnetisation_T": 0.32, "orbital_moments_μB": {"spins along c": {"Cu": 0.029, "S1": -0.003, "S2": -0.002}, "spins along b": {"Cu": 0.029, "S1": -0.002, "S2": -0.003}}}, "ground_state": {"method": "r²SCAN", "program": "dft", "energy_above_hull_meV_per_atom": 29, "magnetic_order": "ferrimagnetic"}, "notes_on_the_results": {"notes": ["Spin–orbit coupling is added to the collinear state by second variation. In r²SCAN the spin moments within atomic spheres are Cu −0.28, Mn 3.65, S1 −0.11, S2 −0.16 μB.", "The easiest direction is c. Spins along b cost 0.080 meV per magnetic atom more, and along a, the hardest, 0.307. The barrier between the first two is K = 0.117 MJ/m³, to within about 0.031 from the k-points and how they are summed.", "In meV per magnetic atom, the energy along b less that along c is made of +0.058 from spin–orbit coupling in second variation with smearing, +0.007 from removing the smearing and +0.015 from the dipolar fields between the atoms (without a sample's shape). Half the change in each element's spin–orbit energy is Cu +0.057, Mn +0.025, S −0.025. That splits what two elements cause together equally between them, and would add up to the first part if second order were exact.", "Orbital moments are means over a site's atoms, projected on orthogonalised (Löwdin) atomic orbitals, in second variation, and positive where parallel to the atom's spin.", "The dipolar part is summed over the spin density of the run without spin–orbit coupling. It leaves out each atom's field on itself, taking an atom to be all the points that lie nearest to it.", "In its projected form, r²SCAN sees the spin density only along the direction that is being tested, so a tilt of the spins away from that direction has no exchange field. Symmetry lets the spins cant when they lie along some of these directions. The projected form leaves out the energy of that canting, which can exceed the whole anisotropy, and reverse its sign.", "The finest k-mesh has 4,860 points. The directions' energies are summed on it by tetrahedra, which have no smearing but converge more slowly with the k-mesh. The density, the spin and orbital moments and the elements' shares have a Gaussian smearing of 0.1 eV. The PAW data and the cutoff, of 528 eV, are the defaults of the DFT code.", "The remaining notes are on the crystal's structure and ground state.", "Another structure of this formula, one from Alexandria in space group Fdd2, lies 13 meV per atom below the crystal."]}, "run_times": {"this_property": ["r²SCAN single point (12 atoms, 180 k-points, spin-polarised): 59 s on 4 vCPUs (Intel Xeon).", "NumPy and SciPy, dipolar sum over the spin density: 10 s on 4 vCPUs (Intel Xeon).", "r²SCAN single point with force-theorem magnetic anisotropy, continued from the converged state, 2 runs (12 atoms, 180 k-points, spin-polarised): 7.9 min (1,440-point k-mesh for the non-self-consistent bands) and 20 min (4,860-point k-mesh for the non-self-consistent bands) on 4 vCPUs (Intel Xeon).", "Together these used 1.9 vCPU-hours."]}}